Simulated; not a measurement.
{"formula": "Cs4RbI5", "space_group": "I4/mmm", "property": "relaxed structure and formation energy", "method": {"name": "r²SCAN+rVV10", "program": "our DFT code"}, "notes": ["A learned potential took the relaxation's first steps, and DFT finished it. No distortion of lower symmetry was looked for, except any that an order of spins or orbitals brings, so the crystal may be unstable against one.", "The values with spin–orbit coupling rest on a further run, with no atom moved. All the others leave it out. In our tests on six compounds, our DFT code and VASP differed by 0.01 eV per atom on average in the coupling's effect on the formation energy.", "The hull is built from a list of measured and predicted phases of these elements, in the same method. Most of those were relaxed by a learned potential and then loosely by DFT, which in a few left the potential's cell as it was.", "A label such as Cs1 counts that element's sites, in the structure's order.", "The formation energy is relative to bcc Cs, bcc Rb and solid I₂.", "The gap of a halide in r²SCAN+rVV10 is typically 25 to 35% too narrow, by our tests.", "With spin–orbit coupling a gap in r²SCAN+rVV10 is usually too narrow, so it needn't be nearer the real one than the gap without."], "values": {"formation_energy_eV_per_atom": -1.746, "energy_above_hull_meV_per_atom": 38, "cohesive_energy_eV_per_atom": 2.87, "band_gap_eV": 4.41, "gap_is_direct": true, "least_direct_gap_eV": 4.41, "density_g_per_cm3": 3.77, "volume_Å3_per_atom": 55.06, "magnetic_order": "none", "formation_energy_with_spin_orbit_eV_per_atom": -1.734, "band_gap_with_spin_orbit_eV": 4.1, "least_direct_gap_with_spin_orbit_eV": 4.1, "dimensions_of_bonding": 3, "is_polar": false, "nearest_neighbours_Å": {"Rb–I": 3.69, "Cs–I": 3.77}, "neighbours": {"Cs1": "6 I (4 at 3.81, 1 at 3.84 and 1 at 3.86 Å) [CsI₆ octahedron]", "Cs2": "6 I (1 at 3.77, 4 at 3.81 and 1 at 3.84 Å) [CsI₆ octahedron]", "Rb": "6 I (2 at 3.69 and 4 at 3.81 Å) [RbI₆ octahedron]", "I1": "2 Cs at 3.77 Å and 4 Rb at 3.81 Å", "I2": "1 Rb at 3.69 Å and 5 Cs (4 at 3.81 and 1 at 3.86 Å)", "I3": "6 Cs (4 at 3.81 and 2 at 3.84 Å)"}, "lowest_mixture_of_other_formulas": [{"formula": "CsI", "space_group": "Pm-3m", "share_of_atoms": 0.8, "formation_energy_eV_per_atom": -1.802, "structure_is_from": "the Materials Project"}, {"formula": "RbI", "space_group": "Fm-3m", "share_of_atoms": 0.2, "formation_energy_eV_per_atom": -1.71, "structure_is_from": "the Materials Project"}], "energy_above_that_mixture_meV_per_atom": 38}, "structure": {"cell": {"a": 5.383, "c": 38.001}, "sites": [["Cs", "4e", 0, 0, 0.1988], ["Cs", "4e", 0, 0, 0.4007], ["Rb", "2a", 0, 0, 0], ["I", "2b", 0, 0, 0.5], ["I", "4e", 0, 0, 0.0971], ["I", "4e", 0, 0, 0.2997]], "relaxed_in": "r²SCAN+rVV10", "before_relaxation": {"source": "a calculated one from the Alexandria database", "space_group": "I4/mmm", "cell": {"a": 5.496, "c": 38.793}, "sites": [["Cs", "4e", 0, 0, 0.1992], ["Cs", "4e", 0, 0, 0.4007], ["Rb", "2a", 0, 0, 0], ["I", "2b", 0, 0, 0.5], ["I", "4e", 0, 0, 0.0971], ["I", "4e", 0, 0, 0.3001]]}}, "notes_on_the_results": {"notes": ["Another structure of this formula, one from Alexandria in space group Immm, lies 1 meV per atom below the crystal, which counts as a tie, and has nearly the same volume.", "No moments survive from a start with parallel spins.", "The band gap is direct, at Γ."], "on_the_method": {"known_error": "On compounds with a large volume per atom in our tests, it missed measured formation enthalpies by 0.06 eV per atom and volumes by 1.7% on average. Its competing phases and elements may have used any of our builds. Put on one zero, their energies agreed within 0.13 meV per atom in nine of ten, but about one magnetic run in fifty ended in another state."}}, "run_times": {"relaxation_and_ground_state": ["The learned potential PET-MAD, first guess at the structure, which DFT may not use (10 atoms): 15 s on 4 vCPUs (AMD EPYC).", "Our DFT code, r²SCAN+rVV10 single point, 2 runs (10 atoms, 25 k-points): 15 s and 22 s (spin-polarised) on 4 vCPUs (Intel Xeon).", "Our DFT code, r²SCAN+rVV10 relaxation (10 atoms, 25 k-points, 5 steps): 31 s on 4 vCPUs (Intel Xeon).", "Our DFT code, r²SCAN+rVV10 relaxation (10 atoms, 81 k-points, 2 steps): 5 s on 16 vCPUs (AMD EPYC).", "Our DFT code, r²SCAN+rVV10 single point with band energies (10 atoms, 25 k-points, bands at 29 k-points): 9 s on 16 vCPUs (Intel Xeon).", "Our DFT code, r²SCAN+rVV10 single point with band energies (10 atoms, 25 k-points, bands at 3 k-points): 16 s on 4 vCPUs (Intel Xeon).", "Our DFT code, r²SCAN+rVV10+SOC single point with band energies, 2 runs (10 atoms, 25 k-points): 13 s (with a search for the band edges over many further k-points) and 16 s (bands at 8 k-points) on 16 vCPUs (Intel Xeon).", "Together these used 18 vCPU-minutes."]}}